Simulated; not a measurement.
{"property": "core-level binding energies and their shifts (XPS)", "surface": "dried amorphous SiO₂, with strained, exposed Si and 1.4 free OH per nm²", "species": "pyrrole (pyrrole), adsorbed whole. 1 of its C is bonded to 1 Si of the surface.", "structure_from": "r²SCAN+rVV10 in our DFT code relaxed it, after a search with a learned potential. It's the lowest structure found in which the adsorbate stays whole, and its reactions, which may lead lower, weren't searched for.", "series": ["Core levels after adsorption of aromatic rings on dried amorphous SiO₂, with strained, exposed Si and 1.4 free OH per nm², changing the ring", "Core levels after adsorption of pyrrole on amorphous SiO₂, changing how the surface is ended"], "slab": "The slab was cut from a glass that the learned potential PET-MAD-S 1.6 quenched from the melt, and that r²SCAN+rVV10 relaxed to zero stress. Its lower part is held, and the cut bonds there are capped with H or OH. That potential chose which silanols to condense, and annealed the top, and r²SCAN+rVV10 then chose among several forms. Here its cell has 58 O, 29 Si, 13 H, 4 C and N in all, on 1.45 nm², which makes 0.69 of the added species per nm². This is one patch of 1.5 nm² of one glass, whose sites differ from each other and from other patches'. It has strained small rings, and hollows about 5 Å deep. Its two silanols are a vicinal pair, with no hydrogen bond. One top Si is strongly flattened, and may be unusually reactive. The clean face is metastable, as a rearranged form of a slab of 95 atoms lies about 2.4 eV lower in r²SCAN+rVV10.", "definition": "A binding energy is the energy that takes one electron out of that atom's core shell, with the other electrons relaxed and the nuclei held, as in the main line of an X-ray photoelectron spectrum (XPS). It counts from the clean face's vacuum level, with the substrate's own lines held where they are on the clean face, as spectra are aligned in practice. A measured spectrum counts from the sample's Fermi level, and so lies several eV lower, so it's the distances between the lines here, the substrate's included, that compare with one. A shift is this line less the other, so that a positive one is a higher binding energy. Its initial-state part is the change in the depth of the shell's Kohn–Sham level without a hole, and its final-state part is the rest, which is negative where the hole is better screened. Satellites, multiplets and vibrations are left out.", "method": "Plane-wave PAW DFT in VASP 6.6.1, in r²SCAN, HSE06 and PBEsol, all on that one structure, with a cutoff of 450 eV, real-space projectors, Gaussian smearing of 0.05 eV, the Γ point, and the Coulomb kernel cut off across the vacuum. The PAW files are O, Si_GW, H, C and N_GW. Each energy is the difference of two self-consistent total energies, with and without the hole (ΔSCF). The hole is spherical and has no spin, and the rest of the core is frozen. The runs have no spin. The electron leaves the slab. Our own classical correction turns the thin slab, with a hole in every cell, into a thick solid with one hole. It treats the hole as a charge in a layered dielectric (after Komsa and Pasquarello, Phys. Rev. Lett. 110, 095505, 2013), whose permittivity is the slab's own answer to a field in r²SCAN. With a hole the bands' fillings are held, with few or no empty bands, so VASP's warnings of too few bands and of their order are expected. The energy is minimised until a step gains under 3 meV, or for at most 16 steps (twice, if those still gain over 30), in PBEsol from the ground state's orbitals, and then in each other functional from the last one's. That aims at the state which grows out of the ground state, though where the hole pulls an empty level down, electrons can drift into it. Charges are Bader's, from critic2, and count the hole's own. They're only a rough guide to a shift, since a hole makes its atom's basin swell, and the border between two atoms of one element moves easily. So a species' gain of Bader electrons overstates what the hole draws from the slab, most of all where its atom is bonded to the surface. A bond here is a distance within about 0.4 Å of the sum of two covalent radii.", "scale": "The calculation gives only differences, so each functional is made to match one measured line of each element, which no shift depends on: C 1s at 290.84 eV in CH4 gas (as given by Wang and Chong, 2025); N 1s at 405.52 eV in NH3 gas (as given by Jana and Herbert, 2023); Si 2p3/2 at 107.1 eV in SiH4 gas (our estimate from the 107.3 eV that Ozaki et al., 2016 give for Si 2p, which we take for the doublet's centre); O 1s at 539.9 eV in H2O gas (as given by Ozaki et al., 2016).", "known_errors": "Our lab check was on OH, water and small molecules on oxides, half of them on TiO₂. r²SCAN missed 14 measured shifts between two lines of one element in one sample by 0.30 eV on average, or 11% of their mean size (HSE06 by 0.31 eV and PBEsol by 0.29 eV), and by 1.1 at most, and had the right sign in 14 of the 14 of 0.2 eV or more. It missed 4 distances between lines of unlike elements by 0.34 eV on average, or 0.16% (HSE06 by 0.26 eV and PBEsol by 0.53 eV), and by 0.5 at most. That met our own marks. It had no case like this one, with such a species on this sort of substrate, so these values' errors may be larger. On the molecules by which we chose the PAW files, r²SCAN's shifts differed on average from those of all-electron PySCF, whose whole core relaxes, by 0.05 eV for C (1%; 10 molecules; 0.03 eV in the final-state part alone), 0.04 eV for N (1%; 8 molecules; 0.02 eV in the final-state part alone), 0.18 eV for Si (7%; 6 molecules; 0.11 eV in the final-state part alone) and 0.03 eV for O (2%; 8 molecules; 0.05 eV in the final-state part alone). In tests on a few insulators and semiconductors, a line moved by 0.03 eV on average and 0.16 at most with the holes twice as far apart, at the same coverage (21 holes, in PBEsol); by 0.03 eV on average and 0.10 at most with a thicker slab (9 holes, in PBEsol); by 0.01 eV on average and 0.08 at most with a finer k-mesh (15 holes, in PBEsol); by 0.03 eV on average and 0.13 at most with a cutoff of 600 eV and exact projectors (9 holes, in r²SCAN). Between our thin slabs of one compound, the distance of the substrate's own lines from each other varies by up to about 0.4 eV (0.7 in SrTiO₃). No shift of a surface species from a free molecule was checked against measurements, and such a one also has the error of the face's vacuum level. The lines are for this coverage, and include the field of the species in the other cells. In three PBEsol tests outside metals, a quarter of the coverage moved a line by 0.14 to 0.37 eV, or 14 to 27% of the species' change to the vacuum level. A line also depends on its structure: bonds 0.02 Å shorter moved one molecule's Hf 4f by 0.22 eV.", "substrate": {"about": "Its own lines are of a hole on one atom near the clean slab's middle, which is only 5 Å under its outermost atoms, moved by their initial-state shifts to the mean of that element's atoms there.", "binding_energy_eV": {"Si 2p3/2": {"r²SCAN": 108.81, "HSE06": 108.85, "PBEsol": 108.57}, "O 1s": {"r²SCAN": 538.17, "HSE06": 538.16, "PBEsol": 538.18}}, "standard_deviation_of_those_atoms'_levels_in_r²SCAN_eV": {"Si": 0.18, "O": 0.16}, "electronic_permittivity_in_the_slab's_middle_in_r²SCAN": 2.3, "change_of_the_vacuum_level_from_the_clean_face's_in_r²SCAN_eV": -0.96}, "lines": [{"line": "C 1s", "atom": "C1", "which_is": "C in pyrrole, bonded to H, N and C, and to Si of the surface", "atoms_like_it_with_itself": 1, "bond_lengths_ang": {"H": [1.09], "N": [1.43], "C": [1.44], "surface Si": [2.05]}, "height_over_the_clean_face's_outermost_heavy_atom_ang": 0.4, "binding_energy_eV": {"r²SCAN": 292.09, "HSE06": 292.15, "PBEsol": 292.15}, "shifts": [{"from": "free pyrrole's C bonded to H, N and C", "eV": {"r²SCAN": 1.33, "HSE06": 1.34, "PBEsol": 1.31}, "initial-state_part_in_r²SCAN_eV": 2.02, "final-state_part_in_r²SCAN_eV": -0.69}], "in_r²SCAN": {"bader_charge_without_and_with_the_hole_e": [-0.04, -0.92], "species'_gain_of_bader_electrons_with_the_hole": 0.16, "correction_for_the_hole's_images_already_included_eV": 2.33}}, {"line": "N 1s", "atom": "N2", "which_is": "N in pyrrole, bonded to H and 2 C", "atoms_like_it_with_itself": 1, "bond_lengths_ang": {"H": [1.01], "C": [1.32, 1.43]}, "height_over_the_clean_face's_outermost_heavy_atom_ang": 0.4, "binding_energy_eV": {"r²SCAN": 407.2, "HSE06": 407.28, "PBEsol": 407.2}, "shifts": [{"from": "free pyrrole's N bonded to H and 2 C", "eV": {"r²SCAN": 1.02, "HSE06": 1.1, "PBEsol": 0.95}, "initial-state_part_in_r²SCAN_eV": 2.1, "final-state_part_in_r²SCAN_eV": -1.08}], "in_r²SCAN": {"bader_charge_without_and_with_the_hole_e": [-1.3, -1.22], "species'_gain_of_bader_electrons_with_the_hole": 0.14, "correction_for_the_hole's_images_already_included_eV": 2.33}}, {"line": "C 1s", "atom": "C3", "which_is": "C in pyrrole, bonded to H, N and C", "atoms_like_it_with_itself": 1, "bond_lengths_ang": {"H": [1.08], "N": [1.32], "C": [1.41]}, "height_over_the_clean_face's_outermost_heavy_atom_ang": 0.3, "doubt": "Its energy was slow to settle, probably as electrons drifted into a level that the hole pulls down. So every functional's value may include some or all of that transfer, and a measured line may be split, or lie higher. ", "binding_energy_eV": {"r²SCAN": 292.7, "HSE06": 292.87, "PBEsol": 292.61}, "shifts": [{"from": "free pyrrole's C bonded to H, N and C", "eV": {"r²SCAN": 1.94, "HSE06": 2.06, "PBEsol": 1.77}, "initial-state_part_in_r²SCAN_eV": 2.87, "final-state_part_in_r²SCAN_eV": -0.93}], "in_r²SCAN": {"bader_charge_without_and_with_the_hole_e": [0.47, -0.61], "species'_gain_of_bader_electrons_with_the_hole": 0.18, "correction_for_the_hole's_images_already_included_eV": 2.32}}, {"line": "C 1s", "atom": "C4", "which_is": "C in pyrrole, bonded to H and 2 C", "atoms_like_it_with_itself": 1, "bond_lengths_ang": {"H": [1.08], "C": [1.37, 1.41]}, "height_over_the_clean_face's_outermost_heavy_atom_ang": 0.4, "binding_energy_eV": {"r²SCAN": 291.4, "HSE06": 291.46, "PBEsol": 291.4}, "shifts": [{"from": "free pyrrole's C bonded to H and 2 C", "eV": {"r²SCAN": 1.51, "HSE06": 1.53, "PBEsol": 1.41}, "initial-state_part_in_r²SCAN_eV": 2.36, "final-state_part_in_r²SCAN_eV": -0.85}], "in_r²SCAN": {"bader_charge_without_and_with_the_hole_e": [0.1, -1.22], "species'_gain_of_bader_electrons_with_the_hole": 0.14, "correction_for_the_hole's_images_already_included_eV": 2.33}}, {"line": "C 1s", "atom": "C5", "which_is": "C in pyrrole, bonded to H and 2 C", "atoms_like_it_with_itself": 1, "bond_lengths_ang": {"H": [1.08], "C": [1.37, 1.44]}, "height_over_the_clean_face's_outermost_heavy_atom_ang": 0.5, "doubt": "Its energy was slow to settle, probably as electrons drifted into a level that the hole pulls down. So every functional's value may include some or all of that transfer, and a measured line may be split, or lie higher. ", "binding_energy_eV": {"r²SCAN": 291.58, "HSE06": 291.72, "PBEsol": 291.56}, "shifts": [{"from": "free pyrrole's C bonded to H and 2 C", "eV": {"r²SCAN": 1.69, "HSE06": 1.79, "PBEsol": 1.57}, "initial-state_part_in_r²SCAN_eV": 2.77, "final-state_part_in_r²SCAN_eV": -1.08}], "in_r²SCAN": {"bader_charge_without_and_with_the_hole_e": [-0.12, -1.18], "species'_gain_of_bader_electrons_with_the_hole": 0.15, "correction_for_the_hole's_images_already_included_eV": 2.33}}, {"line": "Si 2p3/2", "atom": "Si6", "which_is": "surface Si bonded to 4 O, and to C of the species", "atoms_like_it_with_itself": 1, "bond_lengths_ang": {"O": [1.7, 1.74, 1.75, 1.75], "species C": [2.05]}, "height_over_the_clean_face's_outermost_heavy_atom_ang": -1.5, "binding_energy_eV": {"r²SCAN": 108.86, "HSE06": 108.92, "PBEsol": 108.66}, "shifts": [{"from": "the substrate's own line", "eV": {"r²SCAN": 0.05, "HSE06": 0.07, "PBEsol": 0.09}, "initial-state_part_in_r²SCAN_eV": 0.58, "final-state_part_in_r²SCAN_eV": -0.53}], "in_r²SCAN": {"bader_charge_without_and_with_the_hole_e": [3.15, 2.99], "correction_for_the_hole's_images_already_included_eV": 2.19}}], "agreement_of_the_functionals": {"shifts_whose_sign_they_agree_on": 5, "shifts_whose_sign_they_disagree_on": 0, "other_shifts_within_0.1_eV_of_zero_in_one_or_more": 1, "their_mean_span": "0.14 eV, or 11% of the shifts' mean size"}, "clean_face's_top_atoms'_binding_energies_in_r²SCAN_eV": ["Si bonded to 4 O, 1.1 Å deep: 109.34"], "structure": {"about": "In Å, with z along the outward normal. The atoms with lines are numbered, and the rest of the species and the slab's nearest atoms follow.", "cell_ang": [[12.048, 0.0, 0.0], [-0.184, 12.041, 0.0], [0.0, 0.0, 21.0]], "atoms": ["C1 0.00 0.00 0.00", "N2 0.65 1.27 0.00", "C3 1.96 1.11 -0.04", "C4 2.28 -0.26 0.07", "C5 1.08 -0.93 0.15", "Si6 -0.93 -0.05 -1.83", "H 3.27 -0.68 0.07", "H 0.95 -2.00 0.23", "H -0.87 -0.07 0.65", "H 0.16 2.13 -0.22", "H 2.61 1.96 -0.19", "O 0.05 0.93 -2.81", "O -0.03 -1.45 -2.35", "O -1.68 1.44 -1.32", "O -2.46 -0.87 -1.70", "O -2.30 0.44 -4.26", "O 1.84 -7.40 -0.38", "H 2.68 -7.15 0.01", "O 4.32 -3.03 -1.36", "Si -3.03 2.22 -1.65", "Si 0.10 1.67 -4.22", "Si 1.16 -1.90 -3.35", "Si -4.06 -0.50 -1.92", "O 1.92 -4.80 -0.88", "O 4.70 -0.94 -2.97", "O -2.11 -2.19 -4.16", "O 2.12 -3.09 -2.77", "O -2.75 3.73 -1.03", "Si 5.48 -2.15 -2.20", "O -4.21 1.06 -1.37", "Si -3.07 -0.96 -4.55", "Si 3.06 -4.02 -1.85"]}, "run_times": ["the ground state of a slab in VASP, in PBEsol and then r²SCAN and then HSE06, with its answer to a field (105 atoms): 819 s on 16 vCPUs (Intel Xeon).", "a core hole of a slab in VASP, in PBEsol and then r²SCAN and then HSE06, 6 runs (105 atoms): 446 to 795 s each on 16 vCPUs (AMD EPYC, Intel Xeon)."]}